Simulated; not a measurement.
{"material": "amorphous B₀.₇Ba₀.₃O₁.₃₅ on GaN", "family": "amorphous insulators on GaN and silicon carbide", "design": {"channel": "GaN", "host": "B", "guest": "Ba", "share": 0.3, "nitrogen": 0}, "what": "one cell of amorphous B₀.₇Ba₀.₃O₁.₃₅", "formula": "Ba15B34O66", "method": "Quenched from the melt with the learned potential PET-MAD, which also gave the vibrations, and relaxed with its cell in r²SCAN (our DFT code). The gap with vibrations is from one snapshot, so its difference from the gap at rest is noisy. A gap is at Γ. It passes over one filled level for every 20 anions, and up to as many empty ones that are spread over fewer than ten atoms. The optical permittivity is from r²SCAN in VASP.", "check_against_measurements": {"summary": "Barriers for holes were compared with 18 photoemission values from three groups, mostly of simple oxides on GaN. A change of insulator within one group's values was 0.63 eV off, against 1.03 eV for predicting no change, but among the metal oxides alone it was hardly better than predicting no change. Barriers for electrons failed the same check (1.6 eV off, no better than no change), and oxynitrides, the interface's own dipole and the other properties are unchecked.", "properties": {"barrier for holes": {"bar": "missed, with an error in a change of 0.63 eV, where 0.5 was allowed and predicting no change gives 1.03", "least_change_taken_as_resolved": "0.65 eV"}}, "failed": {"barrier for electrons": "an error in a change of 1.63 eV, against a bar of 0.50 and 1.60 for predicting no change"}}, "known_limit": "Against 12 measured cases on GaN and SiC, ten of this method's conduction edges were within about 0.8 eV, as often high as low. MgO's was about 3 eV too low, and that of an oxide of Al and Ti 1.5 eV too high. So a change in the barrier for electrons between insulators was no better than predicting none.", "caveats": ["By our own rule, a cell is partly crystallised if its cations' strongest Bragg peak is over half a perfect crystal's. Glassy ones have 0.15 to 0.4 of it, and some lie between.", "The hybrid's gaps of these glasses can miss those of real films by about 2 eV either way. Silica's is 9.9 eV against a measured 8.9 (Afanas'ev and Stesmans, 2000), and MgO's barriers on GaN are 2.3 eV for holes and 0.1 for electrons, against a measured 1.2 and 2.8 (Supardan and colleagues, 2019)."], "quench_ps": 14.4, "partly_crystallised": false, "density_g_cm3": 2.998, "optical_permittivity_zz": 2.32, "gap_ev": {"r2scan": 4.73, "hse06": 5.683, "dielectric_dependent_pbe0": 8.114, "dielectric_dependent_pbe0_with_vibrations": 7.78}, "cations": {"B": {"anions_around": 2.853, "median_bond_angstrom": 1.385}, "Ba": {"anions_around": 7.067, "median_bond_angstrom": 2.782}}, "largest_force_left_ev_angstrom": 0.025, "structure_from_learned_potential": {"lattice_angstrom": [[12.683, 0.0, 0.0], [0.0, 12.683, 0.0], [0.0, 0.0, 12.683]], "sites_fractional": [["Ba", 0.7948, 0.2234, 0.6427], ["B", 0.6911, 0.9809, 0.8809], ["B", 0.2015, 0.8844, 0.5433], ["B", 0.4772, 0.7965, 0.4311], ["B", 0.4795, 0.9657, 0.1138], ["O", 0.3913, 0.2339, 0.8069], ["O", 0.5612, 0.7448, 0.4196], ["O", 0.3613, 0.8266, 0.9369], ["B", 0.9002, 0.1679, 0.2215], ["Ba", 0.2378, 0.744, 0.8149], ["O", 0.4985, 0.3104, 0.0383], ["O", 0.3494, 0.6849, 0.2101], ["B", 0.7868, 0.4, 0.2006], ["O", 0.4217, 0.66, 0.6251], ["O", 0.3675, 0.9649, 0.0767], ["O", 0.2011, 0.2737, 0.0893], ["O", 0.1462, 0.5689, 0.4768], ["O", 0.0213, 0.6148, 0.1838], ["O", 0.2413, 0.5835, 0.1234], ["B", 0.1116, 0.0548, 0.1733], ["O", 0.8828, 0.1428, 0.1224], ["B", 0.341, 0.3137, 0.5099], ["B", 0.8402, 0.9185, 0.6992], ["B", 0.1608, 0.1866, 0.1245], ["Ba", 0.5525, 0.6134, 0.2455], ["O", 0.6067, 0.9366, 0.6374], ["Ba", 0.976, 0.9186, 0.3854], ["O", 0.8744, 0.0994, 0.3056], ["O", 0.6905, 0.8713, 0.8629], ["B", 0.0547, 0.6906, 0.2504], ["O", 0.0699, 0.8783, 0.8692], ["B", 0.009, 0.8536, 0.79], ["B", 0.7655, 0.7602, 0.3215], ["O", 0.233, 0.5606, 0.3129], ["O", 0.4791, 0.423, 0.2002], ["O", 0.3078, 0.3668, 0.587], ["O", 0.6122, 0.178, 0.5366], ["Ba", 0.8585, 0.6205, 0.0584], ["O", 0.7044, 0.4564, 0.4815], ["Ba", 0.6049, 0.7301, 0.6837], ["O", 0.4536, 0.1342, 0.647], ["B", 0.8622, 0.1351, 0.4095], ["O", 0.1643, 0.7215, 0.2449], ["B", 0.4089, 0.8783, 0.0105], ["B", 0.4321, 0.6002, 0.9403], ["O", 0.9941, 0.7342, 0.3263], ["O", 0.8294, 0.8067, 0.9765], ["O", 0.9485, 0.7436, 0.5706], ["O", 0.4961, 0.9667, 0.2306], ["B", 0.3363, 0.6368, 0.5723], ["B", 0.4884, 0.37, 0.1171], ["O", 0.8021, 0.8275, 0.6546], ["O", 0.4029, 0.8615, 0.4368], ["O", 0.602, 0.1239, 0.2744], ["O", 0.7768, 0.852, 0.3574], ["O", 0.7743, 0.6715, 0.5586], ["B", 0.0092, 0.704, 0.6517], ["Ba", 0.3546, 0.1641, 0.9846], ["O", 0.0174, 0.7503, 0.7474], ["O", 0.5315, 0.0723, 0.1], ["O", 0.8647, 0.4552, 0.9297], ["O", 0.1314, 0.0923, 0.0677], ["O", 0.7477, 0.0285, 0.9537], ["O", 0.8032, 0.2828, 0.8532], ["O", 0.8612, 0.4647, 0.1984], ["Ba", 0.9419, 0.9769, 0.0032], ["Ba", 0.4259, 0.4592, 0.725], ["O", 0.4217, 0.616, 0.0498], ["B", 0.2362, 0.5876, 0.4164], ["B", 0.6268, 0.6365, 0.9607], ["B", 0.8377, 0.7446, 0.5928], ["O", 0.8304, 0.0701, 0.4843], ["O", 0.8889, 0.2399, 0.4322], ["O", 0.1433, 0.1469, 0.2284], ["Ba", 0.6989, 0.1977, 0.0391], ["O", 0.3536, 0.5776, 0.876], ["O", 0.0601, 0.6093, 0.6369], ["B", 0.2384, 0.6389, 0.229], ["B", 0.5481, 0.0634, 0.2108], ["B", 0.744, 0.7929, 0.9184], ["Ba", 0.2833, 0.8926, 0.271], ["O", 0.7082, 0.3395, 0.2026], ["O", 0.3788, 0.2628, 0.4338], ["O", 0.9355, 0.9259, 0.7485], ["Ba", 0.0928, 0.4263, 0.1989], ["O", 0.8006, 0.4256, 0.647], ["O", 0.9927, 0.3899, 0.3813], ["O", 0.6207, 0.5096, 0.6206], ["O", 0.2455, 0.6045, 0.6319], ["O", 0.6486, 0.6106, 0.0591], ["O", 0.5177, 0.4938, 0.4503], ["O", 0.3219, 0.6345, 0.4625], ["B", 0.5412, 0.1917, 0.6112], ["B", 0.7233, 0.4642, 0.5942], ["B", 0.4507, 0.2118, 0.7267], ["B", 0.6613, 0.9885, 0.7078], ["O", 0.5358, 0.6085, 0.9025], ["O", 0.7756, 0.0045, 0.6981], ["O", 0.9438, 0.2643, 0.2532], ["O", 0.2163, 0.842, 0.6311], ["O", 0.5117, 0.8765, 0.0523], ["O", 0.6992, 0.6927, 0.8964], ["O", 0.5409, 0.2741, 0.6891], ["B", 0.8349, 0.3718, 0.8859], ["B", 0.3396, 0.6263, 0.116], ["O", 0.175, 0.9235, 0.4553], ["O", 0.0787, 0.963, 0.2052], ["B", 0.1511, 0.592, 0.5821], ["Ba", 0.6349, 0.987, 0.4404], ["B", 0.9443, 0.3017, 0.3579], ["B", 0.6004, 0.4947, 0.5092], ["Ba", 0.5661, 0.3048, 0.3647], ["Ba", 0.9044, 0.5673, 0.4212], ["O", 0.6296, 0.0333, 0.8036], ["O", 0.7551, 0.6688, 0.2839]]}, "structure_after_r2scan": {"lattice_angstrom": [[12.737, -0.09, 0.054], [-0.09, 12.808, -0.108], [0.054, -0.108, 11.827]], "sites_fractional": [["Ba", 0.8331, 0.2303, 0.6746], ["B", 0.6888, 0.9456, 0.9222], ["B", 0.1965, 0.9007, 0.5683], ["B", 0.4707, 0.8235, 0.4453], ["B", 0.4801, 0.9313, 0.0853], ["O", 0.4175, 0.2396, 0.7838], ["O", 0.5687, 0.8137, 0.452], ["O", 0.4184, 0.8058, 0.8545], ["B", 0.8953, 0.1758, 0.2285], ["Ba", 0.2211, 0.749, 0.8368], ["O", 0.5146, 0.2857, 0.0215], ["O", 0.3269, 0.6888, 0.1978], ["B", 0.7242, 0.3801, 0.2364], ["O", 0.4444, 0.63, 0.5861], ["O", 0.3786, 0.9207, 0.0209], ["O", 0.2666, 0.2648, 0.0898], ["O", 0.1401, 0.612, 0.4662], ["O", 0.9983, 0.597, 0.1985], ["O", 0.2277, 0.5945, 0.0843], ["B", 0.1401, 0.0813, 0.2074], ["O", 0.8779, 0.1387, 0.1263], ["B", 0.2703, 0.3566, 0.4694], ["B", 0.833, 0.9447, 0.7084], ["B", 0.2202, 0.1933, 0.1484], ["Ba", 0.543, 0.6026, 0.2449], ["O", 0.5912, 0.9704, 0.6616], ["Ba", 0.9754, 0.9221, 0.4061], ["O", 0.8852, 0.1098, 0.3236], ["O", 0.7069, 0.8512, 0.8621], ["B", 0.03, 0.6969, 0.2212], ["O", 0.0459, 0.8853, 0.9092], ["B", 0.9861, 0.8677, 0.8212], ["B", 0.7606, 0.7875, 0.2855], ["O", 0.2059, 0.5627, 0.2858], ["O", 0.4696, 0.4162, 0.175], ["O", 0.263, 0.406, 0.5621], ["O", 0.666, 0.2109, 0.5165], ["Ba", 0.8381, 0.5798, 0.0629], ["O", 0.7407, 0.4636, 0.4983], ["Ba", 0.5769, 0.7546, 0.6919], ["O", 0.4857, 0.2421, 0.5881], ["B", 0.8943, 0.1471, 0.4344], ["O", 0.1395, 0.7232, 0.2127], ["B", 0.4434, 0.8538, 0.9493], ["B", 0.422, 0.5982, 0.9171], ["O", 0.9648, 0.7737, 0.2562], ["O", 0.8238, 0.7634, 0.9871], ["O", 0.9442, 0.7509, 0.5714], ["O", 0.4772, 0.9153, 0.2086], ["B", 0.3504, 0.6304, 0.5435], ["B", 0.4911, 0.355, 0.0941], ["O", 0.809, 0.8733, 0.6232], ["O", 0.3731, 0.8335, 0.4417], ["O", 0.5406, 0.0768, 0.3059], ["O", 0.7797, 0.882, 0.3109], ["O", 0.7638, 0.6969, 0.573], ["B", 0.0036, 0.7275, 0.6636], ["Ba", 0.3786, 0.1343, 0.9606], ["O", 0.9869, 0.7665, 0.7687], ["O", 0.5177, 0.0442, 0.0999], ["O", 0.9551, 0.4016, 0.0063], ["O", 0.2478, 0.0855, 0.1648], ["O", 0.7355, 0.9753, 0.0163], ["O", 0.8567, 0.2606, 0.8989], ["O", 0.766, 0.4696, 0.2412], ["Ba", 0.9189, 0.9292, 0.085], ["Ba", 0.4143, 0.4524, 0.7052], ["O", 0.4153, 0.6314, 0.0312], ["B", 0.2255, 0.5917, 0.3945], ["B", 0.6152, 0.6099, 0.9419], ["B", 0.8325, 0.7696, 0.5931], ["O", 0.879, 0.0804, 0.5181], ["O", 0.9212, 0.2513, 0.4547], ["O", 0.1184, 0.1886, 0.2001], ["Ba", 0.6993, 0.1675, 0.0315], ["O", 0.3389, 0.5779, 0.8544], ["O", 0.0847, 0.658, 0.6543], ["B", 0.2141, 0.6424, 0.2006], ["B", 0.5157, 0.0195, 0.217], ["B", 0.744, 0.763, 0.9174], ["Ba", 0.2724, 0.8867, 0.2614], ["O", 0.6781, 0.2928, 0.2247], ["O", 0.285, 0.3096, 0.3763], ["O", 0.92, 0.9426, 0.7747], ["Ba", 0.0989, 0.4082, 0.18], ["O", 0.7871, 0.4214, 0.6958], ["O", 0.9917, 0.4099, 0.3768], ["O", 0.6106, 0.4587, 0.6145], ["O", 0.2615, 0.6464, 0.6153], ["O", 0.6326, 0.5752, 0.0441], ["O", 0.5648, 0.463, 0.4094], ["O", 0.3259, 0.6047, 0.4307], ["B", 0.5953, 0.2207, 0.5955], ["B", 0.7239, 0.4491, 0.6181], ["B", 0.4906, 0.2264, 0.7088], ["B", 0.6523, 0.0044, 0.7429], ["O", 0.5246, 0.5865, 0.8763], ["O", 0.764, 0.0261, 0.7241], ["O", 0.9218, 0.2799, 0.2549], ["O", 0.2092, 0.8784, 0.6696], ["O", 0.5364, 0.8599, 0.0123], ["O", 0.6872, 0.6724, 0.8812], ["O", 0.6014, 0.2084, 0.7149], ["B", 0.908, 0.3292, 0.9533], ["B", 0.3274, 0.6359, 0.0947], ["O", 0.1714, 0.9222, 0.4681], ["O", 0.0876, 0.9981, 0.2365], ["B", 0.1619, 0.6374, 0.5763], ["Ba", 0.6733, 0.0028, 0.4606], ["B", 0.9456, 0.3179, 0.3642], ["B", 0.6291, 0.4655, 0.4947], ["Ba", 0.4955, 0.2742, 0.3526], ["Ba", 0.8888, 0.5798, 0.4021], ["O", 0.627, 0.0154, 0.8585], ["O", 0.7382, 0.6931, 0.2636]]}, "run_times": ["r²SCAN and HSE06 on the channel's crystal in our DFT code (4 atoms): 11 s on 16 vCPUs (Intel Xeon).", "melt, quench and vibrations of the glass with PET-MAD, 6 runs (115 atoms): 1,109 to 2,921 s each on 4 vCPUs (AMD EPYC, Intel Xeon).", "r²SCAN relaxation of the glass in our DFT code, 6 runs (115 atoms): 642 to 1,102 s each on 16 vCPUs (AMD EPYC, Intel Xeon).", "levels of the glass in our DFT code, once with HSE06 and twice with dielectric-dependent PBE0, 6 runs (115 atoms): 275 to 688 s each on 16 vCPUs (AMD EPYC, Intel Xeon).", "melt and quench of the insulator on the channel with PET-MAD, 10 runs (299 atoms): 815 to 1,498 s each on 16 vCPUs (AMD EPYC, Intel Xeon).", "r²SCAN relaxation of the stack in our DFT code, 10 runs (389 atoms): 506 to 1,029 s each on 16 vCPUs (AMD EPYC, Intel Xeon)."]}